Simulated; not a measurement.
{"formula": "K4CdNp3O12", "space_group": "Im-3m", "property": "relaxed structure and formation energy", "method": {"name": "r²SCAN", "program": "dft", "known_error": "On compounds of Pa to Cm in our tests, with or without rVV10, it missed over 50 measured formation enthalpies by 0.07 to 0.08 eV per atom and 147 volumes by 2.2% on average."}, "notes": ["A learned potential took the relaxation's first steps, and DFT finished it. No distortion of lower symmetry was looked for, except any that an order of spins or orbitals brings, so the crystal may be unstable against one.", "The values with spin–orbit coupling rest on a further run, with no atom moved and the spins started along c. All the others leave it out. With Pa to Cm we haven't tested the coupling's effect on the formation energy against measurement, and it can differ much between functionals and between programs.", "The hull is built from a list of measured and predicted phases of these elements, in the same method. Most of those were relaxed by a learned potential and then loosely by DFT, which in a few left the potential's cell as it was.", "In our tests the cohesive energies of Th to Cm missed by up to 1 eV per atom.", "A label such as O1 counts that element's sites, in the structure's order.", "The formation energy is relative to bcc K, hcp Cd, α-Np and O₂ molecules.", "Our list of phases has no other structure of this formula, so none was compared.", "A partly filled 5f shell has several states in r²SCAN, and a calculation can end in one that is up to 0.1 eV per atom above the lowest, with another gap and another ranking of the magnetic orders.", "The moments on neptunium are the spins alone, without the orbital moment, which opposes the spin and is usually as large or larger. The real moments on neptunium, and their order, may be quite different, or they may vanish.", "Neptunium has no stable isotope, so this crystal is radioactive.", "With spin–orbit coupling a gap in r²SCAN is usually too narrow, so it needn't be nearer the real one than the gap without.", "r²SCAN can choose the wrong magnetic order, or give one to a crystal that really has none."], "caution": "Some of these results are doubtful; see the notes after them.", "structure": {"cell": {"a": 8.5}, "sites": [["K", "8c", 0.25, 0.25, 0.25], ["Cd", "2a", 0, 0, 0], ["Np", "6b", 0, 0.5, 0.5], ["O", "12d", 0.25, 0, 0.5], ["O", "12e", 0.2723, 0, 0]], "relaxed_in": "r²SCAN", "before_relaxation": {"source": "a calculated one from the Alexandria database", "space_group": "Im-3m", "cell": {"a": 8.593}, "sites": [["K", "8c", 0.25, 0.25, 0.25], ["Cd", "2a", 0, 0, 0], ["Np", "6b", 0, 0.5, 0.5], ["O", "12d", 0.25, 0, 0.5], ["O", "12e", 0.2729, 0, 0]]}}, "values": {"formation_energy_eV_per_atom": -2.69, "energy_above_hull_meV_per_atom": 0, "cohesive_energy_eV_per_atom": 5.27, "band_gap_eV": 1.72, "density_g_per_cm3": 6.34, "volume_Å3_per_atom": 15.36, "magnetic_order": "antiferromagnetic", "kind_of_order_is_decided_in_this_method": true, "net_moment_μB_per_formula_unit": 0.0, "formation_energy_with_spin_orbit_eV_per_atom": -2.727, "band_gap_with_spin_orbit_eV": 1.2, "dimensions_of_bonding": 3, "is_polar": false, "nearest_neighbours_Å": {"Np–O": 1.94, "Cd–O": 2.31, "K–O": 3.01}, "neighbours": {"K": "12 O at 3.01 Å [KO₁₂ cuboctahedron]", "Cd": "6 O at 2.31 Å [CdO₆ octahedron]", "Np": "6 O (2 at 1.94 and 4 at 2.13 Å) [NpO₆ octahedron]", "O1": "2 Np at 2.13 Å (180° apart) and 4 K at 3.01 Å", "O2": "1 Np at 1.94 Å, 1 Cd at 2.31 Å and 4 K at 3.01 Å"}, "shortest_distances_of_other_pairs_Å": {"K–Cd": 3.68, "K–Np": 3.68}, "lowest_mixture_of_other_formulas": [{"formula": "K2Np2O7", "space_group": "Imma", "share_of_atoms": 0.55, "formation_energy_eV_per_atom": -2.895, "structure_is_from": "Alexandria"}, {"formula": "K2NpO4", "space_group": "I4/mmm", "share_of_atoms": 0.35, "formation_energy_eV_per_atom": -2.722, "structure_is_from": "the Materials Project"}, {"formula": "CdO", "space_group": "Fm-3m", "share_of_atoms": 0.1, "formation_energy_eV_per_atom": -1.257, "structure_is_from": "the Materials Project"}], "energy_above_that_mixture_meV_per_atom": -19}, "notes_on_the_results": {"notes": ["Through its 6 O, Cd shares corners with 6 Np. Through its 6 O, Np shares corners with 2 Cd and 4 Np (Np–O–Np 180°). That count leaves out K.", "The relaxed crystal is itself among the listed phases, one from Alexandria.", "Whether the band gap is direct is left open, since the calculated cell, of 40 atoms, is nearly 8 copies of a smaller one, whose bands it folds together. r²SCAN puts the filled 5f levels of neptunium too high and the empty ones too low, so the real gap may be much wider than r²SCAN's, as it was by 1.5 to 2 eV in our tests of three dioxides.", "Its band edges weren't searched for again with spin–orbit coupling, so its gap with that may be too wide."]}, "run_times": {"relaxation_and_ground_state": ["The learned potential PET-OMat, first guess at the structure, which DFT may not use (20 atoms): 11 s on 4 vCPUs (AMD EPYC).", "r²SCAN single point, 9 runs: from 11 s (20 atoms, 3×3×3 k-mesh, light settings) to 57 s (20 atoms, 5×5×5 k-mesh, spin-polarised) on 4 vCPUs (Intel Xeon), summing to 5.4 min.", "r²SCAN single point, 5 runs (spin-polarised): from 10 s (20 atoms, 3×3×3 k-mesh) to 32 s (40 atoms, 16 k-points, light settings) on 16 vCPUs, summing to 2.0 min.", "r²SCAN relaxation (20 atoms, 3×3×3 k-mesh, spin-polarised, 4 steps): 47 s on 4 vCPUs (Intel Xeon).", "r²SCAN single point with band energies, 3 runs (40 atoms, spin-polarised): from 16 s (3×3×3 k-mesh, bands at 10 k-points) to 63 s (54 k-points, bands at 27 k-points) on 16 vCPUs, summing to 2.0 min.", "r²SCAN+SOC single point with band energies (40 atoms, 3×3×3 k-mesh, bands at 10 k-points): 13 min on 16 vCPUs (Intel Xeon).", "Together these used 4.9 vCPU-hours."]}}